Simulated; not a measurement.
{"material": "CuZn(110) on BeAl₂O₄(101) (olivine structure)", "family": "metal films on oxides and halides", "design": {"metal": "CuZn(110)", "substrate": "BeAl2O4(101)"}, "interface": "CuZn(110) on BeAl₂O₄(101) (olivine structure)", "metal_structure": "caesium chloride", "model": "A clean film on a clean face, at 0 K. It is strained to a common cell with at least six of its atoms to a layer, and never to a smaller one or a multiple of that, even where the two lattices match, so it usually meets the face at many different sites. The work of adhesion is the work to part them, or twice the metal's surface energy if that is less. The contact angle follows from it by the Young–Dupré equation.", "method": "r²SCAN+rVV10 with PAW at 450 eV, in the DFT code. The learned potential PET-MAD searched for the face's reconstruction and the film's placing, and DFT relaxed the lowest that it found, with the ceramic's lower half held and the film's outer layers rigid. There is no dipole correction. Each material's crystal and surface energy, and an insulator's band edges, were calculated once beforehand, and aren't among this design's timed runs.", "check_against_measurements": {"summary": "The work of adhesion was compared with published wetting, mostly read at second hand (Harding 1970, Ogino 1973, Li 1992, Gladkikh 2015, and others). Nearly all is of liquid drops, whose works were divided by 0.78, the median ratio of the liquids' measured tensions to the calculated surface energies. On 46 pairs, changes were 0.73 J/m² off, against 0.84 for predicting none, but changes of substrate alone were no better than predicting none, and Fe, Co and Ni on silica came out about 1 J/m² too low. So the least change is supported only for a change of metal. A single contact angle, fitted to all pairs, does better, at 0.60. Pairs that reacted in the laboratory were left out, though some are allowed here, such as Ti on MgO. The angle was not scored, and the height and the barrier are unchecked. Three pairs that were found later, on Y₂O₃ and BaTiO₃, were missed by 0.4 to 0.6 J/m², and leave those figures nearly as they are. Only 16 of the listed crystals were compared, so the rest are unchecked, as are films of Sb, Bi and compounds.", "properties": {"work of adhesion": {"bar": "missed, with an error in a change of 0.73 J/m² where at most 0.45 was allowed, and 73% of signs right where 80% were needed", "least_change_taken_as_resolved": "0.8 J/m²"}}, "failed": {"a work of adhesion's change between two substrates": "an error in a change of 0.68 J/m², against a bar of 0.45 and 0.60 for predicting no change"}}, "known_limit": "The work to part is the strained film's, while the metal's surface energy is the unstrained one. The contact angle, the cap on the work of adhesion and any interface energy therefore mix the two, and may be biased where the strain changes the film's area by over 5%, as it does in this cell. The size of that bias wasn't calculated.", "warnings": ["The film is perfectly ordered, and none of its elements is let gather at a face. Its contact angle is only formal."], "work_of_adhesion_J_per_m2": 0.81, "work_to_part_J_per_m2": 0.81, "work_to_part_before_sides_relax_J_per_m2": 1.36, "work_to_part_by_PET_MAD_J_per_m2": 0.51, "given_back_as_sides_relax_J_per_m2": {"film": 0.16, "ceramic": 0.39}, "contact_angle_degrees": 120, "metal_surface_energy_J_per_m2": 1.61, "ceramic_surface_energy_mean_of_both_faces_J_per_m2": 2.5, "first_layer_above_highest_ceramic_atom_angstrom": 1.62, "first_layer_to_nearest_ceramic_atom": {"Cu–Be": {"least_angstrom": 2.15, "mean_angstrom": 3.3, "film_atoms": 10, "film_atoms_near_the_least": 2, "near_means_within_angstrom": 0.35}, "Cu–O": {"least_angstrom": 2.07, "mean_angstrom": 2.96, "film_atoms": 10, "film_atoms_near_the_least": 2, "near_means_within_angstrom": 0.35}, "Cu–Al": {"least_angstrom": 2.93, "mean_angstrom": 3.65, "film_atoms": 10, "film_atoms_near_the_least": 3, "near_means_within_angstrom": 0.35}, "Zn–Be": {"least_angstrom": 2.52, "mean_angstrom": 2.93, "film_atoms": 10, "film_atoms_near_the_least": 6, "near_means_within_angstrom": 0.35}, "Zn–O": {"least_angstrom": 2.1, "mean_angstrom": 2.69, "film_atoms": 10, "film_atoms_near_the_least": 6, "near_means_within_angstrom": 0.35}, "Zn–Al": {"least_angstrom": 2.96, "mean_angstrom": 3.27, "film_atoms": 10, "film_atoms_near_the_least": 6, "near_means_within_angstrom": 0.35}}, "in_the_top_angstrom_of_a_cell_of_the_bare_face": "2 Be and 4 O", "area_angstrom2": 113.3, "film_principal_strains": [0.0095, -0.06], "angle_as_laid_between_film_shortest_in_plane_bond_and_face_shortest_repeat_degrees": 56.6, "k_mesh": [5, 2, 1], "electron_barrier_with_HSE06_edges_eV": 4.46, "ceramic_HSE06_gap_on_its_mesh_eV": 8.39, "barrier_range_over_the_middle_atoms_eV": 0.91, "barrier_definition": "The bulk's HSE06 conduction edge, lined up on the electrostatic potential at the slab's middle atoms, less the slab's r²SCAN+rVV10 Fermi level. The range is the span of those atoms' line-ups. That span is between single sites of a thin, relaxed slab, and isn't the mean's error. In 173 test designs the innermost atoms alone moved the mean by at most about 0.25 eV.", "bulk_HSE06_and_r2SCAN_edges_seconds_on_16_CPUs": 66, "crystals": ["BeAl₂O₄ is indexed in Pnma, with a = 9.386 Å, b = 5.464 Å, c = 4.415 Å, as DFT relaxed it. It started from the Crystallography Open Database's entry 9005861, which PET-MAD relaxed first.", "CuZn is indexed in Pm-3m, with a = 2.906 Å, as DFT relaxed it. It started from the Crystallography Open Database's entry 9008814, which PET-MAD relaxed first."], "structure_relaxed_by_PET_MAD": {"cell_angstrom": [[0.0, 5.464, 0.0], [-20.745, 0.0, 0.0], [0.0, 0.0, 31.178]], "elements": ["Be", "Be", "O", "O", "O", "O", "Be", "Be", "O", "O", "O", "O", "Al", "Al", "Al", "Al", "O", "O", "O", "O", "O", "O", "O", "O", "Al", "Al", "Al", "Al", "Al", "Al", "Al", "Al", "O", "O", "O", "O", "O", "O", "O", "O", "Al", "Al", "Al", "Al", "O", "O", "O", "O", "Be", "Be", "O", "O", "O", "O", "Be", "Be", "Be", "Be", "O", "O", "O", "O", "Be", "Be", "O", "O", "O", "O", "Al", "Al", "Al", "Al", "O", "O", "O", "O", "O", "O", "O", "O", "Al", "Al", "Al", "Al", "Al", "Al", "Al", "Al", "O", "O", "O", "O", "O", "O", "O", "O", "Al", "Al", "Al", "Al", "O", "O", "O", "O", "Be", "Be", "O", "O", "O", "O", "Be", "Be", "Be", "Be", "O", "O", "O", "O", "Be", "Be", "O", "O", "O", "O", "Al", "Al", "Al", "Al", "O", "O", "O", "O", "O", "O", "O", "O", "Al", "Al", "Al", "Al", "Al", "Al", "Al", "Al", "O", "O", "O", "O", "O", "O", "O", "O", "Al", "Al", "Al", "Al", "O", "O", "O", "O", "Be", "Be", "O", "O", "O", "O", "Be", "Be", "Zn", "Zn", "Zn", "Zn", "Zn", "Zn", "Zn", "Zn", "Zn", "Zn", "Cu", "Cu", "Cu", "Cu", "Cu", "Cu", "Cu", "Cu", "Cu", "Cu", "Zn", "Zn", "Zn", "Zn", "Zn", "Zn", "Zn", "Zn", "Zn", "Zn", "Cu", "Cu", "Cu", "Cu", "Cu", "Cu", "Cu", "Cu", "Cu", "Cu", "Zn", "Zn", "Zn", "Zn", "Zn", "Zn", "Zn", "Zn", "Zn", "Zn", "Cu", "Cu", "Cu", "Cu", "Cu", "Cu", "Cu", "Cu", "Cu", "Cu", "Zn", "Zn", "Zn", "Zn", "Zn", "Zn", "Zn", "Zn", "Zn", "Zn", "Cu", "Cu", "Cu", "Cu", "Cu", "Cu", "Cu", "Cu", "Cu", "Cu"], "positions_angstrom": [[-4.685, 1.367, 5.5], [-15.057, 1.367, 5.5], [-4.823, 5.427, 5.797], [-15.195, 5.427, 5.797], [-4.823, 2.772, 5.797], [-15.195, 2.772, 5.797], [-7.535, 1.367, 6.229], [-17.907, 1.367, 6.229], [-9.052, 1.366, 6.188], [-19.424, 1.366, 6.188], [-9.594, 4.098, 6.244], [-19.966, 4.098, 6.244], [-0.918, 4.098, 6.787], [-11.29, 4.098, 6.787], [-5.936, 4.099, 6.508], [-16.309, 4.099, 6.508], [-2.63, 4.099, 6.742], [-13.003, 4.099, 6.742], [-2.621, 1.367, 6.972], [-12.994, 1.367, 6.972], [-7.116, 0.022, 6.949], [-17.489, 0.022, 6.949], [-7.116, 2.711, 6.95], [-17.488, 2.711, 6.95], [-9.011, 5.452, 7.374], [-19.384, 5.452, 7.374], [-9.011, 2.744, 7.374], [-19.384, 2.744, 7.374], [-3.685, 5.45, 7.411], [-14.057, 5.45, 7.411], [-3.685, 2.748, 7.412], [-14.057, 2.748, 7.412], [-0.466, 5.404, 7.964], [-10.838, 5.404, 7.964], [-0.466, 2.792, 7.964], [-10.838, 2.792, 7.964], [-4.872, 4.099, 7.986], [-15.244, 4.099, 7.986], [-4.85, 1.367, 8.235], [-15.222, 1.367, 8.235], [-1.513, 1.366, 8.574], [-11.885, 1.366, 8.574], [-6.643, 1.367, 8.639], [-17.016, 1.367, 8.639], [-8.539, 1.366, 8.664], [-18.912, 1.366, 8.664], [-8.842, 4.098, 8.751], [-19.215, 4.098, 8.751], [-0.083, 4.098, 8.95], [-10.455, 4.098, 8.95], [-2.877, 0.082, 9.176], [-13.25, 0.082, 9.176], [-2.877, 2.651, 9.176], [-13.249, 2.651, 9.176], [-5.576, 4.098, 9.389], [-15.948, 4.098, 9.389], [-3.826, 1.367, 9.554], [-14.198, 1.367, 9.554], [-6.537, 5.368, 9.787], [-16.91, 5.368, 9.787], [-6.537, 2.829, 9.787], [-16.91, 2.829, 9.787], [-9.226, 1.366, 10.092], [-19.598, 1.366, 10.092], [-0.539, 1.366, 10.186], [-10.911, 1.366, 10.186], [-0.815, 4.098, 10.292], [-11.187, 4.098, 10.292], [-2.761, 4.098, 10.375], [-13.133, 4.098, 10.375], [-7.964, 4.098, 10.407], [-18.336, 4.098, 10.407], [-4.586, 4.098, 10.731], [-14.959, 4.098, 10.731], [-4.471, 1.366, 10.99], [-14.843, 1.366, 10.99], [-8.955, 0.085, 11.11], [-19.328, 0.085, 11.11], [-8.955, 2.647, 11.11], [-19.328, 2.647, 11.11], [-0.453, 0.0, 11.482], [-10.825, 0.0, 11.482], [-0.453, 2.732, 11.482], [-10.825, 2.732, 11.482], [-5.639, 0.0, 11.482], [-16.011, 0.0, 11.482], [-5.639, 2.732, 11.482], [-16.011, 2.732, 11.482], [-2.32, 5.38, 11.89], [-12.699, 5.372, 11.883], [-2.32, 2.821, 11.892], [-12.698, 2.816, 11.883], [-6.795, 4.098, 11.967], [-17.177, 4.098, 11.969], [-6.683, 1.366, 12.24], [-17.068, 1.366, 12.253], [-3.316, 1.368, 12.566], [-13.682, 1.362, 12.551], [-8.521, 1.364, 12.586], [-18.896, 1.368, 12.589], [-0.082, 1.367, 12.701], [-10.474, 1.364, 12.698], [-0.37, 4.1, 12.801], [-10.75, 4.095, 12.809], [-2.058, 4.102, 12.882], [-12.415, 4.093, 12.874], [-4.72, 0.094, 13.188], [-15.099, 0.09, 13.176], [-4.72, 2.637, 13.187], [-15.099, 2.64, 13.176], [-7.479, 4.096, 13.381], [-17.828, 4.099, 13.395], [-5.687, 1.366, 13.574], [-16.034, 1.366, 13.57], [-8.417, 5.376, 13.761], [-18.793, 5.364, 13.813], [-8.418, 2.814, 13.764], [-18.792, 2.837, 13.814], [-0.765, 1.371, 14.085], [-11.152, 1.353, 14.084], [-2.403, 1.374, 14.235], [-12.808, 1.349, 14.224], [-2.723, 4.107, 14.33], [-13.094, 4.083, 14.317], [-4.646, 4.096, 14.354], [-15.009, 4.097, 14.358], [-9.791, 4.088, 14.429], [-20.169, 4.103, 14.386], [-6.442, 4.099, 14.695], [-16.803, 4.1, 14.683], [-6.374, 1.367, 14.963], [-16.72, 1.366, 14.967], [-0.418, 0.066, 15.104], [-10.843, 0.062, 15.105], [-0.417, 2.681, 15.1], [-10.849, 2.642, 15.11], [-2.297, 0.019, 15.573], [-12.692, -0.019, 15.539], [-2.294, 2.739, 15.572], [-12.702, 2.704, 15.536], [-7.599, -0.001, 15.495], [-17.907, 0.045, 15.497], [-7.6, 2.73, 15.503], [-17.903, 2.696, 15.499], [-4.157, 5.428, 16.05], [-14.535, 5.391, 15.985], [-4.158, 2.798, 16.039], [-14.537, 2.77, 15.984], [-8.695, 4.096, 15.942], [-18.847, 4.103, 16.176], [-8.63, 1.361, 16.12], [-18.988, 1.372, 16.13], [-5.328, 1.377, 16.47], [-15.669, 1.361, 16.51], [-20.706, 1.376, 16.358], [-10.339, 1.353, 16.371], [-1.778, 1.381, 16.731], [-12.193, 1.331, 16.774], [-2.172, 4.112, 16.795], [-12.601, 4.064, 16.84], [-3.75, 4.114, 16.939], [-14.244, 4.078, 16.924], [-6.544, 0.027, 17.08], [-16.862, 0.007, 17.113], [-6.537, 2.719, 17.076], [-16.858, 2.741, 17.11], [-6.238, 4.102, 17.574], [-17.629, 4.104, 17.369], [-28.642, 5.568, 18.872], [-24.51, 5.564, 19.341], [-20.371, 5.542, 19.218], [-16.25, 5.518, 19.135], [-32.847, 5.596, 18.63], [-28.674, 8.29, 18.947], [-24.511, 8.279, 19.337], [-20.376, 8.28, 19.21], [-16.235, 8.293, 19.133], [-32.783, 8.345, 18.601], [-30.726, 6.925, 19.225], [-26.57, 6.929, 19.588], [-22.423, 6.905, 18.855], [-18.338, 6.922, 19.539], [-14.21, 6.921, 19.413], [-30.717, 4.247, 19.357], [-26.526, 4.191, 19.697], [-22.446, 4.176, 18.858], [-18.356, 4.175, 19.627], [-14.184, 4.19, 19.435], [-30.811, 5.588, 21.528], [-26.667, 5.581, 21.641], [-22.445, 5.549, 21.177], [-18.228, 5.573, 21.594], [-13.984, 5.566, 21.554], [-30.795, 8.284, 21.511], [-26.678, 8.268, 21.644], [-22.445, 8.29, 21.167], [-18.223, 8.266, 21.602], [-13.989, 8.291, 21.555], [-28.728, 6.909, 21.079], [-24.538, 6.927, 21.528], [-20.37, 6.921, 21.509], [-16.123, 6.916, 21.31], [-32.792, 6.956, 20.762], [-28.723, 4.206, 21.182], [-24.553, 4.188, 21.543], [-20.34, 4.185, 21.477], [-16.125, 4.188, 21.365], [-32.781, 4.206, 20.793], [-28.472, 5.558, 23.623], [-24.322, 5.558, 23.623], [-20.174, 5.558, 23.623], [-16.024, 5.558, 23.623], [-32.62, 5.558, 23.623], [-28.472, 8.29, 23.623], [-24.322, 8.29, 23.623], [-20.174, 8.29, 23.623], [-16.024, 8.29, 23.623], [-32.62, 8.29, 23.623], [-30.546, 6.924, 23.623], [-26.397, 6.924, 23.623], [-22.248, 6.924, 23.623], [-18.099, 6.924, 23.623], [-13.95, 6.924, 23.623], [-30.546, 4.192, 23.623], [-26.397, 4.192, 23.623], [-22.248, 4.192, 23.623], [-18.099, 4.192, 23.623], [-13.95, 4.192, 23.623], [-30.546, 5.558, 25.678], [-26.397, 5.558, 25.678], [-22.248, 5.558, 25.678], [-18.099, 5.558, 25.678], [-13.95, 5.558, 25.678], [-30.546, 8.29, 25.678], [-26.397, 8.29, 25.678], [-22.248, 8.29, 25.678], [-18.099, 8.29, 25.678], [-13.95, 8.29, 25.678], [-28.472, 6.924, 25.678], [-24.322, 6.924, 25.678], [-20.174, 6.924, 25.678], [-16.024, 6.924, 25.678], [-32.62, 6.924, 25.678], [-28.472, 4.192, 25.678], [-24.322, 4.192, 25.678], [-20.174, 4.192, 25.678], [-16.024, 4.192, 25.678], [-32.62, 4.192, 25.678]]}, "structure_relaxed_by_DFT": {"cell_angstrom": [[0.0, 5.464, 0.0], [-20.745, 0.0, 0.0], [0.0, 0.0, 31.178]], "elements": ["Be", "Be", "O", "O", "O", "O", "Be", "Be", "O", "O", "O", "O", "Al", "Al", "Al", "Al", "O", "O", "O", "O", "O", "O", "O", "O", "Al", "Al", "Al", "Al", "Al", "Al", "Al", "Al", "O", "O", "O", "O", "O", "O", "O", "O", "Al", "Al", "Al", "Al", "O", "O", "O", "O", "Be", "Be", "O", "O", "O", "O", "Be", "Be", "Be", "Be", "O", "O", "O", "O", "Be", "Be", "O", "O", "O", "O", "Al", "Al", "Al", "Al", "O", "O", "O", "O", "O", "O", "O", "O", "Al", "Al", "Al", "Al", "Al", "Al", "Al", "Al", "O", "O", "O", "O", "O", "O", "O", "O", "Al", "Al", "Al", "Al", "O", "O", "O", "O", "Be", "Be", "O", "O", "O", "O", "Be", "Be", "Be", "Be", "O", "O", "O", "O", "Be", "Be", "O", "O", "O", "O", "Al", "Al", "Al", "Al", "O", "O", "O", "O", "O", "O", "O", "O", "Al", "Al", "Al", "Al", "Al", "Al", "Al", "Al", "O", "O", "O", "O", "O", "O", "O", "O", "Al", "Al", "Al", "Al", "O", "O", "O", "O", "Be", "Be", "O", "O", "O", "O", "Be", "Be", "Zn", "Zn", "Zn", "Zn", "Zn", "Zn", "Zn", "Zn", "Zn", "Zn", "Cu", "Cu", "Cu", "Cu", "Cu", "Cu", "Cu", "Cu", "Cu", "Cu", "Zn", "Zn", "Zn", "Zn", "Zn", "Zn", "Zn", "Zn", "Zn", "Zn", "Cu", "Cu", "Cu", "Cu", "Cu", "Cu", "Cu", "Cu", "Cu", "Cu", "Zn", "Zn", "Zn", "Zn", "Zn", "Zn", "Zn", "Zn", "Zn", "Zn", "Cu", "Cu", "Cu", "Cu", "Cu", "Cu", "Cu", "Cu", "Cu", "Cu", "Zn", "Zn", "Zn", "Zn", "Zn", "Zn", "Zn", "Zn", "Zn", "Zn", "Cu", "Cu", "Cu", "Cu", "Cu", "Cu", "Cu", "Cu", "Cu", "Cu"], "positions_angstrom": [[-4.685, 1.367, 5.5], [-15.057, 1.367, 5.5], [-4.823, 5.427, 5.797], [-15.195, 5.427, 5.797], [-4.823, 2.772, 5.797], [-15.195, 2.772, 5.797], [-7.535, 1.367, 6.229], [-17.907, 1.367, 6.229], [-9.052, 1.366, 6.188], [-19.424, 1.366, 6.188], [-9.594, 4.098, 6.244], [-19.966, 4.098, 6.244], [-0.918, 4.098, 6.787], [-11.29, 4.098, 6.787], [-5.936, 4.099, 6.508], [-16.309, 4.099, 6.508], [-2.63, 4.099, 6.742], [-13.003, 4.099, 6.742], [-2.621, 1.367, 6.972], [-12.994, 1.367, 6.972], [-7.116, 0.022, 6.949], [-17.489, 0.022, 6.949], [-7.116, 2.711, 6.95], [-17.488, 2.711, 6.95], [-9.011, 5.452, 7.374], [-19.384, 5.452, 7.374], [-9.011, 2.744, 7.374], [-19.384, 2.744, 7.374], [-3.685, 5.45, 7.411], [-14.057, 5.45, 7.411], [-3.685, 2.748, 7.412], [-14.057, 2.748, 7.412], [-0.466, 5.404, 7.964], [-10.838, 5.404, 7.964], [-0.466, 2.792, 7.964], [-10.838, 2.792, 7.964], [-4.872, 4.099, 7.986], [-15.244, 4.099, 7.986], [-4.85, 1.367, 8.235], [-15.222, 1.367, 8.235], [-1.513, 1.366, 8.574], [-11.885, 1.366, 8.574], [-6.643, 1.367, 8.639], [-17.016, 1.367, 8.639], [-8.539, 1.366, 8.664], [-18.912, 1.366, 8.664], [-8.842, 4.098, 8.751], [-19.215, 4.098, 8.751], [-0.083, 4.098, 8.95], [-10.455, 4.098, 8.95], [-2.877, 0.082, 9.176], [-13.25, 0.082, 9.176], [-2.877, 2.651, 9.176], [-13.249, 2.651, 9.176], [-5.576, 4.098, 9.389], [-15.948, 4.098, 9.389], [-3.826, 1.367, 9.554], [-14.198, 1.367, 9.554], [-6.537, 5.368, 9.787], [-16.91, 5.368, 9.787], [-6.537, 2.829, 9.787], [-16.91, 2.829, 9.787], [-9.226, 1.366, 10.092], [-19.598, 1.366, 10.092], [-0.539, 1.366, 10.186], [-10.911, 1.366, 10.186], [-0.815, 4.098, 10.292], [-11.187, 4.098, 10.292], [-2.761, 4.098, 10.375], [-13.133, 4.098, 10.375], [-7.964, 4.098, 10.407], [-18.336, 4.098, 10.407], [-4.586, 4.098, 10.731], [-14.959, 4.098, 10.731], [-4.471, 1.366, 10.99], [-14.843, 1.366, 10.99], [-8.955, 0.085, 11.11], [-19.328, 0.085, 11.11], [-8.955, 2.647, 11.11], [-19.328, 2.647, 11.11], [-0.453, 0.0, 11.482], [-10.825, 0.0, 11.482], [-0.453, 2.732, 11.482], [-10.825, 2.732, 11.482], [-5.639, 0.0, 11.482], [-16.011, 0.0, 11.482], [-5.639, 2.732, 11.482], [-16.011, 2.732, 11.482], [-2.319, 5.382, 11.882], [-12.699, 5.37, 11.872], [-2.32, 2.818, 11.883], [-12.697, 2.81, 11.872], [-6.797, 4.097, 11.964], [-17.181, 4.098, 11.961], [-6.685, 1.365, 12.23], [-17.071, 1.365, 12.24], [-3.319, 1.368, 12.565], [-13.68, 1.358, 12.552], [-8.522, 1.361, 12.588], [-18.896, 1.368, 12.585], [-0.084, 1.367, 12.698], [-10.474, 1.361, 12.693], [-0.37, 4.1, 12.795], [-10.75, 4.091, 12.798], [-2.06, 4.101, 12.876], [-12.421, 4.086, 12.869], [-4.723, 0.093, 13.182], [-15.101, 0.086, 13.167], [-4.723, 2.637, 13.181], [-15.101, 2.639, 13.167], [-7.481, 4.094, 13.381], [-17.831, 4.098, 13.383], [-5.693, 1.364, 13.569], [-16.032, 1.364, 13.556], [-8.42, 5.374, 13.755], [-18.799, 5.362, 13.795], [-8.422, 2.811, 13.758], [-18.798, 2.836, 13.795], [-0.763, 1.372, 14.085], [-11.156, 1.342, 14.082], [-2.404, 1.374, 14.226], [-12.81, 1.334, 14.215], [-2.723, 4.107, 14.316], [-13.096, 4.069, 14.302], [-4.651, 4.095, 14.36], [-15.005, 4.094, 14.368], [-9.805, 4.077, 14.427], [-20.171, 4.102, 14.392], [-6.448, 4.096, 14.695], [-16.81, 4.097, 14.667], [-6.39, 1.364, 14.951], [-16.731, 1.362, 14.939], [-0.426, 0.064, 15.094], [-10.846, 0.047, 15.086], [-0.424, 2.682, 15.093], [-10.853, 2.629, 15.094], [-2.304, 0.019, 15.559], [-12.688, -0.044, 15.544], [-2.299, 2.738, 15.559], [-12.705, 2.682, 15.536], [-7.616, -0.004, 15.492], [-17.918, 0.045, 15.472], [-7.616, 2.723, 15.503], [-17.91, 2.693, 15.474], [-4.172, 5.425, 16.013], [-14.547, 5.368, 15.961], [-4.169, 2.796, 16.001], [-14.55, 2.75, 15.959], [-8.706, 4.091, 15.932], [-18.863, 4.101, 16.139], [-8.648, 1.356, 16.121], [-18.996, 1.371, 16.104], [-5.342, 1.375, 16.449], [-15.676, 1.347, 16.46], [-20.707, 1.373, 16.352], [-10.357, 1.338, 16.362], [-1.781, 1.381, 16.722], [-12.193, 1.302, 16.756], [-2.188, 4.114, 16.781], [-12.605, 4.03, 16.813], [-3.772, 4.111, 16.91], [-14.238, 4.056, 16.919], [-6.563, 0.029, 17.074], [-16.877, 0.011, 17.081], [-6.549, 2.712, 17.066], [-16.871, 2.734, 17.079], [-6.243, 4.098, 17.561], [-17.644, 4.101, 17.349], [-28.643, 5.596, 18.858], [-24.522, 5.574, 19.312], [-20.388, 5.555, 19.218], [-16.244, 5.541, 19.077], [-32.839, 5.672, 18.726], [-28.667, 8.303, 18.963], [-24.524, 8.286, 19.309], [-20.395, 8.292, 19.209], [-16.22, 8.305, 19.069], [-32.81, 8.412, 18.677], [-30.74, 6.959, 19.268], [-26.57, 6.939, 19.564], [-22.445, 6.911, 18.808], [-18.35, 6.94, 19.479], [-14.185, 6.951, 19.404], [-30.738, 4.262, 19.324], [-26.516, 4.2, 19.656], [-22.464, 4.182, 18.795], [-18.363, 4.183, 19.585], [-14.172, 4.221, 19.421], [-30.796, 5.6, 21.48], [-26.648, 5.584, 21.584], [-22.461, 5.551, 21.082], [-18.287, 5.59, 21.53], [-14.071, 5.579, 21.514], [-30.77, 8.31, 21.465], [-26.665, 8.286, 21.587], [-22.46, 8.299, 21.076], [-18.284, 8.27, 21.542], [-14.082, 8.316, 21.516], [-28.712, 6.921, 21.113], [-24.536, 6.937, 21.476], [-20.413, 6.929, 21.476], [-16.19, 6.932, 21.238], [-32.82, 6.994, 20.922], [-28.72, 4.232, 21.143], [-24.541, 4.196, 21.506], [-20.384, 4.196, 21.451], [-16.202, 4.203, 21.307], [-32.803, 4.234, 20.928], [-28.466, 5.568, 23.543], [-24.317, 5.568, 23.543], [-20.168, 5.568, 23.543], [-16.019, 5.568, 23.543], [-32.615, 5.568, 23.543], [-28.466, 8.3, 23.543], [-24.317, 8.3, 23.543], [-20.168, 8.3, 23.543], [-16.019, 8.3, 23.543], [-32.615, 8.3, 23.543], [-30.54, 6.934, 23.543], [-26.391, 6.934, 23.543], [-22.242, 6.934, 23.543], [-18.093, 6.934, 23.543], [-13.944, 6.934, 23.543], [-30.54, 4.202, 23.543], [-26.391, 4.202, 23.543], [-22.242, 4.202, 23.543], [-18.093, 4.202, 23.543], [-13.944, 4.202, 23.543], [-30.54, 5.568, 25.598], [-26.391, 5.568, 25.598], [-22.242, 5.568, 25.598], [-18.093, 5.568, 25.598], [-13.944, 5.568, 25.598], [-30.54, 8.3, 25.598], [-26.391, 8.3, 25.598], [-22.242, 8.3, 25.598], [-18.093, 8.3, 25.598], [-13.944, 8.3, 25.598], [-28.466, 6.934, 25.598], [-24.317, 6.934, 25.598], [-20.168, 6.934, 25.598], [-16.019, 6.934, 25.598], [-32.615, 6.934, 25.598], [-28.466, 4.202, 25.598], [-24.317, 4.202, 25.598], [-20.168, 4.202, 25.598], [-16.019, 4.202, 25.598], [-32.615, 4.202, 25.598]]}, "run_times": ["search of a film's placings with PET-MAD (248 atoms): 300 s on 16 vCPUs (AMD EPYC).", "r²SCAN+rVV10 relaxation of a slab, 5 runs (80 to 248 atoms): 204 to 1,235 s each on 16 vCPUs (AMD EPYC, Intel Xeon).", "r²SCAN+rVV10 levels of a slab (248 atoms): 340 s on 16 vCPUs (AMD EPYC)."]}